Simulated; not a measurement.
{"series": "Ions by the loss of Me from MMe(SMe), in the gas", "what_changes": "the central atom, M", "about": "These values are gathered from the members' own records, and the series may have further members that aren't given here. A pair of members is compared in the methods that have both. The methods disagree on it if two put it in opposite orders, each by more than any stated margin, and it's otherwise too close to tell if one is within that margin. Signs are counted likewise. A percentage is null where the mean size is within the margin. Agreement between methods doesn't show that they're right.", "quantities": [{"quantity": "the threshold at 0 K of dissociative attachment, with the electron on what is lost, in eV", "methods_and_checks": ["A threshold is the least energy that an electron has to bring for the parts at rest, with no barrier or resonance calculated, and a negative one means that the step gives out energy. Single points in PySCF, in a triple-zeta basis with diffuse functions (quadruple zeta for CCSD(T)), on ωB97X-D3(BJ) structures, with a shared spin–orbit shift and, unless the value is vertical, zero-point energy. A member may never have been made. Each ion has the lowest form that any start reached. Other isomers weren't searched for, and may lie lower. Thresholds of attachment aren't checked against measurements."], "members": [{"member": "e⁻ + ZnMe(SMe) → Zn(SMe) + CH3⁻", "ωB97M-V": 3.08, "PBE0-D3(BJ)": 3.06, "r²SCAN-D4": 3.02, "B2GP-PLYP-D3(BJ)": 3.07, "CCSD(T)": 3.14}, {"member": "e⁻ + AlMe(SMe) → Al(SMe) + CH3⁻", "ωB97M-V": 1.55, "PBE0-D3(BJ)": 1.9, "r²SCAN-D4": 1.98, "B2GP-PLYP-D3(BJ)": 1.75, "CCSD(T)": 1.64}, {"member": "e⁻ + GaMe(SMe) → Ga(SMe) + CH3⁻", "ωB97M-V": 1.1, "PBE0-D3(BJ)": 1.31, "r²SCAN-D4": 1.34, "B2GP-PLYP-D3(BJ)": 1.21, "CCSD(T)": 1.1}, {"member": "e⁻ + InMe(SMe) → In(SMe) + CH3⁻", "ωB97M-V": 0.85, "PBE0-D3(BJ)": 0.98, "r²SCAN-D4": 0.98, "B2GP-PLYP-D3(BJ)": 0.82, "CCSD(T)": 0.77}, {"member": "e⁻ + SeMe(SMe) → Se(SMe) + CH3⁻", "ωB97M-V": 2.25, "PBE0-D3(BJ)": 2.31, "r²SCAN-D4": 2.16, "B2GP-PLYP-D3(BJ)": 2.26, "CCSD(T)": 2.24}, {"member": "e⁻ + TeMe(SMe) → Te(SMe) + CH3⁻", "ωB97M-V": 2.09, "PBE0-D3(BJ)": 2.17, "r²SCAN-D4": 2.02, "B2GP-PLYP-D3(BJ)": 2.12, "CCSD(T)": 2.08}], "agreement": {"margin": 0.05, "all methods": {"on_each_member's_sign": {"agree": 6, "disagree": 0}, "on_each_pair's_order": {"agree": 14, "disagree": 0, "too_close_to_tell": 1}}, "PBE0-D3(BJ) against ωB97M-V": {"on_each_member's_sign": {"agree": 6, "disagree": 0}, "on_each_pair's_order": {"agree": 15, "disagree": 0}, "mean_difference": 0.135, "mean_absolute_difference_as_percent_of_the_mean_size": 7.8, "mean_absolute_difference_in_changes_between_members_as_percent_of_their_mean_size": 15.5}, "r²SCAN-D4 against ωB97M-V": {"on_each_member's_sign": {"agree": 6, "disagree": 0}, "on_each_pair's_order": {"agree": 14, "disagree": 0, "too_close_to_tell": 1}, "mean_difference": 0.0967, "mean_absolute_difference_as_percent_of_the_mean_size": 9.3, "mean_absolute_difference_in_changes_between_members_as_percent_of_their_mean_size": 24.6}, "B2GP-PLYP-D3(BJ) against ωB97M-V": {"on_each_member's_sign": {"agree": 6, "disagree": 0}, "on_each_pair's_order": {"agree": 15, "disagree": 0}, "mean_difference": 0.0517, "mean_absolute_difference_as_percent_of_the_mean_size": 3.6, "mean_absolute_difference_in_changes_between_members_as_percent_of_their_mean_size": 10.1}, "CCSD(T) against ωB97M-V": {"on_each_member's_sign": {"agree": 6, "disagree": 0}, "on_each_pair's_order": {"agree": 15, "disagree": 0}, "mean_difference": 0.00833, "mean_absolute_difference_as_percent_of_the_mean_size": 2.3, "mean_absolute_difference_in_changes_between_members_as_percent_of_their_mean_size": 7.1}}}, {"quantity": "the threshold at 0 K of dissociative ionisation, in eV", "methods_and_checks": ["A threshold is the least energy that an electron has to bring for the parts at rest, with no barrier or resonance calculated, and a negative one means that the step gives out energy. Single points in PySCF, in a triple-zeta basis with diffuse functions (quadruple zeta for CCSD(T)), on ωB97X-D3(BJ) structures, with a shared spin–orbit shift and, unless the value is vertical, zero-point energy. A member may never have been made. Each ion has the lowest form that any start reached. Other isomers weren't searched for, and may lie lower. The check that follows covers only the members that are marked as within it. On 16 measured thresholds of dissociative ionisation (of halomethanes, three hydrides and three carbonyls), ωB97M-V is off by a mean of 0.25 eV (2.1%), which passes the limit of 3% that was set beforehand, as do its trends."], "members": [{"member": "e⁻ + ZnMe(SMe) → Zn(SMe)⁺ + CH3 + 2 e⁻", "ωB97M-V": 10.89, "PBE0-D3(BJ)": 10.78, "r²SCAN-D4": 10.8, "B2GP-PLYP-D3(BJ)": 10.78, "CCSD(T)": 10.95}, {"member": "e⁻ + AlMe(SMe) → Al(SMe)⁺ + CH3 + 2 e⁻", "ωB97M-V": 9.84, "PBE0-D3(BJ)": 9.94, "r²SCAN-D4": 9.86, "B2GP-PLYP-D3(BJ)": 9.84, "CCSD(T)": 9.98}, {"member": "e⁻ + GaMe(SMe) → Ga(SMe)⁺ + CH3 + 2 e⁻", "ωB97M-V": 9.38, "PBE0-D3(BJ)": 9.43, "r²SCAN-D4": 9.48, "B2GP-PLYP-D3(BJ)": 9.39, "CCSD(T)": 9.49}, {"member": "e⁻ + InMe(SMe) → In(SMe)⁺ + CH3 + 2 e⁻", "ωB97M-V": 8.77, "PBE0-D3(BJ)": 8.69, "r²SCAN-D4": 8.7, "B2GP-PLYP-D3(BJ)": 8.59, "CCSD(T)": 8.73}, {"member": "e⁻ + SeMe(SMe) → Se(SMe)⁺ + CH3 + 2 e⁻", "note": "In the reference determinant of CCSD(T), Se(SMe)⁺ is a mixture of spins (⟨S²⟩ is 0.41, against 0.00 for a pure singlet), which makes CCSD(T) less sure.", "ωB97M-V": 10.8, "PBE0-D3(BJ)": 10.77, "r²SCAN-D4": 10.54, "B2GP-PLYP-D3(BJ)": 10.66, "CCSD(T)": 10.73}, {"member": "e⁻ + TeMe(SMe) → Te(SMe)⁺ + CH3 + 2 e⁻", "note": "The singlet of Te(SMe)⁺ lies too close to its triplet to be sure of its spin.", "ωB97M-V": 10.36, "PBE0-D3(BJ)": 10.25, "r²SCAN-D4": 10.01, "B2GP-PLYP-D3(BJ)": 10.2, "CCSD(T)": 10.33}], "agreement": {"margin": 0.05, "all methods": {"on_each_member's_sign": {"agree": 6, "disagree": 0}, "on_each_pair's_order": {"agree": 14, "disagree": 0, "too_close_to_tell": 1}}, "PBE0-D3(BJ) against ωB97M-V": {"on_each_member's_sign": {"agree": 6, "disagree": 0}, "on_each_pair's_order": {"agree": 14, "disagree": 0, "too_close_to_tell": 1}, "mean_difference": -0.03, "mean_absolute_difference_as_percent_of_the_mean_size": 0.8, "mean_absolute_difference_in_changes_between_members_as_percent_of_their_mean_size": 10.3}, "r²SCAN-D4 against ωB97M-V": {"on_each_member's_sign": {"agree": 6, "disagree": 0}, "on_each_pair's_order": {"agree": 15, "disagree": 0}, "mean_difference": -0.108, "mean_absolute_difference_as_percent_of_the_mean_size": 1.5, "mean_absolute_difference_in_changes_between_members_as_percent_of_their_mean_size": 20.2}, "B2GP-PLYP-D3(BJ) against ωB97M-V": {"on_each_member's_sign": {"agree": 6, "disagree": 0}, "on_each_pair's_order": {"agree": 15, "disagree": 0}, "mean_difference": -0.0967, "mean_absolute_difference_as_percent_of_the_mean_size": 1.0, "mean_absolute_difference_in_changes_between_members_as_percent_of_their_mean_size": 9.5}, "CCSD(T) against ωB97M-V": {"on_each_member's_sign": {"agree": 6, "disagree": 0}, "on_each_pair's_order": {"agree": 15, "disagree": 0}, "mean_difference": 0.0283, "mean_absolute_difference_as_percent_of_the_mean_size": 0.7, "mean_absolute_difference_in_changes_between_members_as_percent_of_their_mean_size": 10.3}}}, {"quantity": "the threshold at 0 K of dissociative attachment, with the electron on what remains, in eV", "methods_and_checks": ["A threshold is the least energy that an electron has to bring for the parts at rest, with no barrier or resonance calculated, and a negative one means that the step gives out energy. Single points in PySCF, in a triple-zeta basis with diffuse functions (quadruple zeta for CCSD(T)), on ωB97X-D3(BJ) structures, with a shared spin–orbit shift and, unless the value is vertical, zero-point energy. A member may never have been made. Each ion has the lowest form that any start reached. Other isomers weren't searched for, and may lie lower. Thresholds of attachment aren't checked against measurements."], "members": [{"member": "e⁻ + ZnMe(SMe) → Zn(SMe)⁻ + CH3", "ωB97M-V": 1.45, "PBE0-D3(BJ)": 1.41, "r²SCAN-D4": 1.33, "B2GP-PLYP-D3(BJ)": 1.4, "CCSD(T)": 1.48}, {"member": "e⁻ + AlMe(SMe) → Al(SMe)⁻ + CH3", "ωB97M-V": 1.39, "PBE0-D3(BJ)": 1.35, "r²SCAN-D4": 1.3, "B2GP-PLYP-D3(BJ)": 1.39, "CCSD(T)": 1.31}, {"member": "e⁻ + GaMe(SMe) → Ga(SMe)⁻ + CH3", "ωB97M-V": 0.9, "PBE0-D3(BJ)": 0.85, "r²SCAN-D4": 0.75, "B2GP-PLYP-D3(BJ)": 0.88, "CCSD(T)": 0.83}, {"member": "e⁻ + InMe(SMe) → In(SMe)⁻ + CH3", "ωB97M-V": 0.46, "PBE0-D3(BJ)": 0.37, "r²SCAN-D4": 0.25, "B2GP-PLYP-D3(BJ)": 0.34, "CCSD(T)": 0.34}, {"member": "e⁻ + SeMe(SMe) → Se(SMe)⁻ + CH3", "ωB97M-V": 0.49, "PBE0-D3(BJ)": 0.52, "r²SCAN-D4": 0.34, "B2GP-PLYP-D3(BJ)": 0.44, "CCSD(T)": 0.42}, {"member": "e⁻ + TeMe(SMe) → Te(SMe)⁻ + CH3", "ωB97M-V": 0.22, "PBE0-D3(BJ)": 0.25, "r²SCAN-D4": 0.08, "B2GP-PLYP-D3(BJ)": 0.2, "CCSD(T)": 0.17}], "agreement": {"margin": 0.05, "all methods": {"on_each_member's_sign": {"agree": 6, "disagree": 0}, "on_each_pair's_order": {"agree": 13, "disagree": 0, "too_close_to_tell": 2}}, "PBE0-D3(BJ) against ωB97M-V": {"on_each_member's_sign": {"agree": 6, "disagree": 0}, "on_each_pair's_order": {"agree": 14, "disagree": 0, "too_close_to_tell": 1}, "mean_difference": -0.0267, "mean_absolute_difference_as_percent_of_the_mean_size": 5.7, "mean_absolute_difference_in_changes_between_members_as_percent_of_their_mean_size": 9.0}, "r²SCAN-D4 against ωB97M-V": {"on_each_member's_sign": {"agree": 6, "disagree": 0}, "on_each_pair's_order": {"agree": 13, "disagree": 0, "too_close_to_tell": 2}, "mean_difference": -0.143, "mean_absolute_difference_as_percent_of_the_mean_size": 17.5, "mean_absolute_difference_in_changes_between_members_as_percent_of_their_mean_size": 7.5}, "B2GP-PLYP-D3(BJ) against ωB97M-V": {"on_each_member's_sign": {"agree": 6, "disagree": 0}, "on_each_pair's_order": {"agree": 13, "disagree": 0, "too_close_to_tell": 2}, "mean_difference": -0.0433, "mean_absolute_difference_as_percent_of_the_mean_size": 5.3, "mean_absolute_difference_in_changes_between_members_as_percent_of_their_mean_size": 7.7}, "CCSD(T) against ωB97M-V": {"on_each_member's_sign": {"agree": 6, "disagree": 0}, "on_each_pair's_order": {"agree": 14, "disagree": 0, "too_close_to_tell": 1}, "mean_difference": -0.06, "mean_absolute_difference_as_percent_of_the_mean_size": 8.6, "mean_absolute_difference_in_changes_between_members_as_percent_of_their_mean_size": 9.0}}}]}